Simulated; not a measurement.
{"formula": "EuB6", "space_group": "Pm-3m", "property": "the band gap in LAK, TASK, mTASK or HLE17, semilocal stand-ins for a hybrid", "method": {"name": "a meta-GGA made for gaps, starting from the crystal as relaxed in r²SCAN", "program": "VASP 6.6.1", "settings": {"functional": "mTASK"}, "in_general": "Each meta-GGA is self-consistent on the ground state's structure and magnetic order, without spin–orbit coupling. In our tests against measured gaps, mean errors for s–p semiconductors and wide-gap insulators were: TASK +0.1 and −0.5 eV, mTASK +0.4 and +0.5, LAK −0.2 and −2.4, HLE17 −0.3 and −1.7, and r²SCAN −0.6 and −2.5. All were low for oxides with empty d shells, and TASK averaged −0.7 in oxides and fluorides. VASP gives the levels, and our own scripts find the band edges. Any check in GPAW calls Libxc through a wrapper of our own for LAK and HLE17, and makes some of its PAW files afresh."}, "structure": {"cell": {"a": 4.153}, "sites": [["Eu", "1a", 0, 0, 0], ["B", "6f", 0.2016, 0.5, 0.5]], "relaxed_in": "r²SCAN", "starting_structure": "a measured one from the Crystallography Open Database"}, "values": {"band_gap_in_mTASK_in_eV": null, "excess_of_the_least_direct_gap_over_the_band_gap_in_mTASK_in_eV": null}, "notes_on_the_results": {"notes": ["Band gap in mTASK, by VASP, on the structure and in the magnetic order that r²SCAN gave: not settled, since the electrons did not reach self-consistency. VASP's last run ended with a residual of 0.118 in the density, where under 0.02 is needed."]}, "run_times": {"this_calculation": ["VASP, mTASK ground state and band-edge search, including its r²SCAN start, with its SCF unconverged (7 atoms, 500 k-points, spin-polarised): 13 min on 16 vCPUs (AMD EPYC)."]}}